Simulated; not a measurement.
{"step": "H in the O vacancy → the vacancy + H on a nearby anion, in a cell of charge +1", "site": "a vacancy of O", "place": "0.5 Å into the amorphous HfO₂ from interface 1, amorphous La₂O₃ under amorphous HfO₂", "stack": "amorphous La₂O₃ on amorphous HfO₂", "series": ["the reactions of one O vacancy (at O190, a vacancy of O) in a stack of amorphous La₂O₃ on amorphous HfO₂, by the reagent", "the step H in the O vacancy → the vacancy + H on a nearby anion, in a cell of charge +1, at the O vacancy of amorphous HfO₂ in a stack of amorphous La₂O₃ on amorphous HfO₂, by its depth at interface 1, amorphous La₂O₃ under amorphous HfO₂"], "model": "The clean cell has 210 atoms and is 11.0 × 11.0 Å in the plane. It repeats 13 Å of amorphous La₂O₃ and 12 Å of amorphous HfO₂, with no vacuum. The periodic stack has 13 Å of amorphous La₂O₃ and 12 Å of amorphous HfO₂, with two abrupt interfaces and no hydrogen. Both glasses were melted and quenched together, with walls to keep their cations from mixing, on the learned potential NEP89, and then annealed on the learned potential PET-MAD, while a restraint kept the layers from polarising along the normal. This one was chosen from 8 that r²SCAN relaxed, by their energies, gaps, built-in fields and odd coordinations. r²SCAN aged it by keeping whichever of 280 local disturbances lowered it, and relaxed its atoms and its period at a fixed area. It is one model of many possible local structures.", "method": "Plane-wave PAW DFT in our DFT code, with waves that fade out about a cutoff of 510 eV and end at 561, the one k-point (¼, ¼, ¼) and 0.01 eV of Gaussian smearing. A model of springs sketched routes for this step, with its possible partners and the sides from which they meet. A learned potential followed those, and proposed 2 routes. The meta-GGA r²SCAN took a single point at each one's top, and relaxed the ends of the lowest 1, with all atoms free in a fixed lattice. It ran a climbing-image nudged elastic band of five inner images on 1 of them. The screened hybrid HSE06 then relaxed that route's ends and band again. The values in the double range-separated hybrid HISS are single points on HSE06's structures. A charge's periodic images are removed by this study's own solution of Komsa and Pasquarello's model for layered dielectrics. A band edge is the bulk's in the same functional, lined up by the potential in its layer. Every functional's start, top and end were solved with a search for lower electronic states. This is one step at one site of one model, and another mechanism can be lower. The energies have no vibrations, tunnelling or temperature.", "known_errors": "Against 10 measured activation energies of H₂'s reaction with dangling bonds and of the H's loss, with zero-point terms, HSE06 was 0.35 eV off on average (16% of their size). That missed our marks, but beat predicting no change between like cases. The others' mean misses were: HISS 0.36 eV (17%), r²SCAN 0.39 eV (18%). At the Si and Ge of a channel, its barriers counted from H₂ in the gas were on average 0.33 eV too low (21%), and its energies to free an H atom 0.48 eV too high (18%). Some of the measured barriers count from H₂ dissolved in the oxide, which could move that first error by 0.1 eV (6%) either way. Those are all in Si, SiGe, SiC or SiO₂, and no other material's, passivant's or step's energy was checked. In 162 cases drawn at random, a wider search from another seed found a top over 0.1 eV lower in r²SCAN for 11, by up to 1.05 eV (65% of its barrier). In 124 cases, VASP's r²SCAN barrier on the same structures differed by 0.01 eV on average (0.9%).", "notes": ["In HSE06 the program warned that the band's barrier is doubtful.", "In HSE06 no point of the path is higher than its end, which stands for the top.", "In r²SCAN the end lies under 0.03 eV below the top, and so is hardly a minimum."], "conventions": "The reaction energy is the end's less the start's. Each is this route's own local minimum, with the reactants or the products side by side, and their lowest form can lie well under it. Atoms keep their numbers in the clean stack, but for added ones and the site's own H, which follow those, and z runs across the layers. Each near atom is given in one periodic image, so a bond may cross the cell's edge. An IAO charge is an atom's charge in our DFT code's intrinsic atomic orbitals. This thin cell's gap is wider than the bulk's, so it can hold a carrier on atoms that it would leave in a thick layer.", "bonds_in_HSE06": {"broken": ["La35–H211", "Hf107–H211", "Hf116–H211", "Hf130–O152"], "formed": ["La35–O80", "O152–H211"]}, "barrier_eV": {"HSE06": 2.65, "HISS": 2.8, "r²SCAN": 2.74}, "reverse_barrier_eV": {"HSE06": 0.0, "HISS": 0.0, "r²SCAN": 0.0}, "reaction_energy_eV": {"HSE06": 2.65, "HISS": 2.8, "r²SCAN": 2.73}, "agreement_of_the_functionals": {"spread_of_the_barrier": "0.15 eV, or 6% of HSE06's barrier", "all_give_the_reaction_energy_one_sign": true}, "paths": {"HSE06": {"distance_along_it_angstrom": [0.0, 0.49, 0.93, 1.4, 1.88, 2.36, 2.81], "uncorrected_energy_eV": [0.0, 0.04, 0.29, 1.16, 2.45, 2.61, 2.64], "lengths_angstrom": {"La35–O80": [3.62, 3.23, 3.08, 3.04, 3.02, 2.97, 2.91], "La35–H211": [2.59, 2.56, 2.52, 2.58, 2.73, 2.89, 3.1], "Hf107–H211": [2.06, 2.04, 2.04, 2.04, 2.11, 2.31, 2.51], "Hf116–H211": [2.11, 2.09, 2.13, 2.37, 2.67, 2.86, 2.96], "Hf130–O152": [2.53, 2.62, 2.61, 2.6, 2.62, 2.82, 2.95], "O152–H211": [2.55, 2.49, 2.23, 1.8, 1.25, 1.01, 0.99]}}, "r²SCAN": {"distance_along_it_angstrom": [0.0, 0.57, 1.12, 1.61, 2.2, 2.77, 2.93], "uncorrected_energy_eV": [0.0, 0.04, 0.4, 1.47, 2.61, 2.73, 2.73], "lengths_angstrom": {"La35–O80": [3.67, 3.2, 2.97, 2.94, 2.92, 2.87, 2.85], "La35–H211": [2.59, 2.57, 2.52, 2.6, 2.8, 3.03, 3.11], "Hf107–H211": [2.05, 2.02, 2.02, 2.04, 2.2, 2.47, 2.52], "Hf116–H211": [2.11, 2.09, 2.16, 2.44, 2.79, 2.93, 2.97], "Hf130–O152": [2.44, 2.52, 2.53, 2.54, 2.66, 2.91, 2.94], "O152–H211": [2.57, 2.52, 2.18, 1.7, 1.08, 0.99, 1.0]}}}, "hydrogen's_vibrations_in_r²SCAN": {"moving_atoms_with_all_others_held": ["H211"], "harmonic_modes_per_cm": {"start": [842, 1166, 1195], "top": [512, 974, 3049], "end": [695, 1035, 2979]}, "note": "The top's unstable mode needs atoms that are held here, so it isn't among these, and the top's zero-point term keeps a mode too many.", "zero_point_energy_to_add_eV": {"barrier": {"H": 0.083, "D": 0.058}, "reverse_barrier": {"H": -0.011, "D": -0.008}, "reaction_energy": {"H": 0.093, "D": 0.066}}}, "rates": {"about": "Estimates as (kT/h) exp(−barrier/kT), with any zero-point term above, and with no entropy or tunnelling. They are for atoms that already lie as at that end, so the supply of a reactant isn't in them. A barrier under 0.15 eV has none, nor has a path with no top between its ends, or an end that is held or that lies over a dip. The isotope ratio is from the harmonic partition functions of the modes above. An error of 0.1 eV is a factor of 18 at 125 °C, and of 6 at 400 °C.", "forward at 125 °C": {"log10_per_second": {"r²SCAN": -22.8}, "rate_over_that_with_D_for_every_moving_H": 0.5}, "forward at 400 °C": {"log10_per_second": {"r²SCAN": -8.0}, "rate_over_that_with_D_for_every_moving_H": 0.7}}, "electrons_in_HSE06": {"gap of amorphous La₂O₃, eV": 4.72, "start": {"iao_charges": {"H211": -0.29, "Hf107": 1.5, "Hf116": 1.41, "La35": 1.09, "La26": 1.13, "O152": -0.81}}, "top": {"iao_charges": {"H211": 0.35, "Hf107": 1.28, "Hf116": 1.19, "La35": 1.01, "La26": 1.07, "O152": -0.76}, "localised orbitals over the valence edge of amorphous La₂O₃": [{"eV": 2.67, "spin": "both", "filling": 1.0, "largest_shares": {"Hf107": 0.24, "Hf116": 0.22, "H211": 0.09, "La35": 0.08}}]}, "end": {"iao_charges": {"H211": 0.35, "Hf107": 1.28, "Hf116": 1.19, "La35": 1.01, "La26": 1.07, "O152": -0.76}, "localised orbitals over the valence edge of amorphous La₂O₃": [{"eV": 2.67, "spin": "both", "filling": 1.0, "largest_shares": {"Hf107": 0.24, "Hf116": 0.22, "H211": 0.09, "La35": 0.08}}]}}, "ends_in_HSE06": {"start": [{"atom": "H211", "bonds_angstrom": {"Hf107": 2.058, "Hf116": 2.112, "La35": 2.59}, "bond_angles_degrees": [112.3, 113.4, 132.2]}, {"atom": "Hf107", "bonds_angstrom": {"H211": 2.058, "O165": 2.095, "O135": 2.123, "O147": 2.136, "O151": 2.159, "O179": 2.169, "O152": 2.249}}, {"atom": "Hf116", "bonds_angstrom": {"O81": 2.001, "O80": 2.006, "H211": 2.112, "O151": 2.115, "O156": 2.132, "O85": 2.178, "O131": 2.35}}, {"atom": "La35", "bonds_angstrom": {"O64": 2.309, "O194": 2.395, "O169": 2.406, "O58": 2.419, "O62": 2.523, "H211": 2.59, "O87": 2.612, "O206": 3.098}}, {"atom": "La26", "bonds_angstrom": {"O81": 2.274, "O40": 2.381, "O62": 2.488, "O65": 2.567, "O47": 2.593, "O135": 2.655, "O75": 2.67}}, {"atom": "O152", "bonds_angstrom": {"Hf93": 2.068, "Hf107": 2.249, "Hf106": 2.323, "Hf130": 2.533}, "bond_angles_degrees": [93.9, 96.3, 98.5, 103.4, 113.0, 140.2]}], "end": [{"atom": "H211", "bonds_angstrom": {"O152": 0.99}}, {"atom": "Hf107", "bonds_angstrom": {"O147": 2.079, "O135": 2.112, "O151": 2.19, "O165": 2.195, "O179": 2.202, "O152": 2.238}}, {"atom": "Hf116", "bonds_angstrom": {"O81": 1.977, "O80": 2.006, "O151": 2.101, "O156": 2.204, "O85": 2.215, "O131": 2.627}}, {"atom": "La35", "bonds_angstrom": {"O64": 2.305, "O194": 2.423, "O169": 2.488, "O62": 2.534, "O58": 2.55, "O87": 2.71, "O80": 2.911}}, {"atom": "La26", "bonds_angstrom": {"O81": 2.315, "O40": 2.38, "O62": 2.467, "O65": 2.561, "O47": 2.653, "O135": 2.672, "O75": 2.77}}, {"atom": "O152", "bonds_angstrom": {"H211": 0.99, "Hf93": 2.164, "Hf107": 2.238, "Hf106": 2.455}, "bond_angles_degrees": [93.9, 97.0, 100.5, 104.3, 114.5, 140.0]}]}, "near_atoms_in_HSE06_angstrom": {"start": {"H211": [-0.52, -0.64, -1.69], "O152": [0.16, -0.74, 0.76], "O131": [-0.01, 1.75, -0.51], "Hf130": [1.51, 1.4, 0.83], "Hf107": [-1.64, -1.62, -0.27], "Hf93": [-0.77, -0.38, 2.57], "O151": [-2.57, 0.26, -0.78], "O169": [2.72, 0.52, -0.58], "O205": [0.88, 0.84, 2.73], "Hf116": [-1.42, 1.18, -2.3], "La35": [1.96, -0.85, -2.41], "O194": [1.69, -2.58, -0.77], "O165": [-2.43, -1.08, 1.6], "Hf106": [1.39, -2.61, 1.38], "O179": [-0.4, -3.28, 0.37], "O55": [2.8, -1.15, 1.85], "O183": [0.01, -2.23, 2.9], "O80": [-0.04, 1.96, -3.53], "O135": [-1.84, -3.17, -1.7], "O62": [0.4, -2.68, -3.18], "O147": [-3.73, -2.05, -0.23], "O81": [-1.82, -0.11, -3.77], "O140": [-2.78, -4.02, 1.14], "La26": [-1.84, -2.34, -4.22]}, "top, those over 0.1 Å from the start": {"H211": [0.0, 0.0, 0.0], "O152": [-0.01, -0.77, 0.62], "O131": [0.0, 1.67, -0.31], "Hf130": [1.67, 1.64, 0.89], "Hf107": [-1.77, -1.73, -0.37], "O205": [0.82, 0.88, 2.64], "Hf116": [-1.51, 0.99, -2.35], "La35": [1.72, -0.75, -2.47], "O183": [0.06, -2.13, 2.81], "O80": [0.17, 1.58, -3.29], "O135": [-1.93, -3.34, -1.73], "O147": [-3.82, -2.11, -0.26], "O81": [-1.98, 0.01, -4.0]}, "end, those over 0.1 Å from the start": {"H211": [0.0, 0.0, 0.0], "O152": [-0.01, -0.77, 0.62], "O131": [0.0, 1.67, -0.31], "Hf130": [1.67, 1.64, 0.89], "Hf107": [-1.77, -1.73, -0.37], "O205": [0.82, 0.88, 2.64], "Hf116": [-1.51, 0.99, -2.35], "La35": [1.72, -0.75, -2.47], "O183": [0.06, -2.13, 2.81], "O80": [0.17, 1.58, -3.29], "O135": [-1.93, -3.34, -1.73], "O147": [-3.82, -2.11, -0.26], "O81": [-1.98, 0.01, -4.0]}}, "run_times": ["r²SCAN relaxation in our DFT code (210 atoms): 86 s on 16 vCPUs (AMD EPYC).", "r²SCAN single point with a search for lower states in our DFT code, 4 runs (210 atoms): 409 to 2,070 s each on 16 vCPUs (AMD EPYC, Intel Xeon).", "sketches of the reaction's routes from a model of springs: 4 s on 2 vCPUs (AMD EPYC).", "searches for saddles and their ends with a learned potential, and not DFT (210 atoms): 14 s on one shared H100.", "r²SCAN single point in our DFT code, 2 runs (210 atoms): 114 to 159 s each on 16 vCPUs (AMD EPYC 9755, Intel Xeon 6975P-C).", "r²SCAN relaxation of a reaction's end in our DFT code, 2 runs (210 atoms): 356 to 636 s each on 16 vCPUs (Intel Xeon).", "r²SCAN elastic band in our DFT code (210 atoms): 5,332 s on 16 vCPUs (Intel Xeon).", "HSE06 relaxation in our DFT code (210 atoms): 26 s on one H200.", "HSE06 single point with a search for lower states in our DFT code (210 atoms): 53 s on one H200.", "HSE06 relaxation of a reaction's end in our DFT code (210 atoms): 1,420 s on 16 vCPUs (Intel Xeon).", "HSE06 relaxation of a reaction's end in our DFT code (210 atoms): 23 s on one H100.", "HSE06 elastic band in our DFT code (210 atoms): 2,703 s on 32 vCPUs (Intel Xeon).", "HSE06 single point with a search for lower states in our DFT code, 2 runs (210 atoms): 1,623 to 2,764 s each on 32 vCPUs (AMD EPYC, Intel Xeon).", "HISS single point with a search for lower states in our DFT code, 2 runs (210 atoms): 1,522 to 3,536 s each on 32 vCPUs (AMD EPYC, Intel Xeon).", "HISS single point with a search for lower states in our DFT code (210 atoms): 81 s on one H200.", "r²SCAN displacements of hydrogen in our DFT code, 3 runs (210 atoms): 258 to 285 s each on 16 vCPUs (AMD EPYC, Intel Xeon)."]}